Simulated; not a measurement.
{"series": "Permittivity and gap: rock-salt MO with 8 Ba for M in 16 formula units, with its cations in a quasi-random order, stress-free", "what_changes": "M", "about": "These values are gathered from the members' own records, and the series may have further members that aren't given here. A pair of members is compared in the methods that have both. The methods disagree on it if two put it in opposite orders, each by more than any stated margin, and it's otherwise too close to tell if one is within that margin. Signs are counted likewise. A percentage is null where the mean size is within the margin. Agreement between methods doesn't show that they're right.", "quantities": [{"quantity": "1000 over the mean static permittivity", "methods_and_checks": ["DFT in VASP at 0 K, in small ordered cells, from structures that the learned potential PET-MAD proposed. Each functional has its own relaxations. Of the checks against measurements that bear on such cells, r²SCAN+rVV10 passed 2 and missed 1, as the members' records say. It missed the check of changes with doping and alloying. A doped cell is one arrangement in one shape of cell, either of which can decide the sign of a change."], "members": [{"member": "Ca", "note": "As the cell repeats, its added Ba atoms form an endless network of sites under 4 Å apart. By formal charges, its ions' shifts give a polarisation in µC/cm² of 15 in r²SCAN+rVV10, 17 in PBEsol and 17.7 in the LDA. Its own record lists a doubt.", "r²SCAN+rVV10": 38.4, "PBEsol": 37.1, "LDA": 41.2}, {"member": "Sr", "note": "As the cell repeats, its added Ba atoms form an endless network of sites under 4 Å apart. By formal charges, its ions' shifts give a polarisation in µC/cm² of 0.5 in r²SCAN+rVV10, 0.8 in PBEsol and 1.1 in the LDA. Its own record lists a doubt.", "r²SCAN+rVV10": 26.4, "PBEsol": 16.2, "LDA": 15.7}], "agreement": {"margin": 0.5, "all methods": {"on_each_member's_sign": {"agree": 2, "disagree": 0}, "on_each_pair's_order": {"agree": 1, "disagree": 0}}, "PBEsol against r²SCAN+rVV10": {"on_each_member's_sign": {"agree": 2, "disagree": 0}, "on_each_pair's_order": {"agree": 1, "disagree": 0}, "mean_difference": -5.75, "mean_absolute_difference_as_percent_of_the_mean_size": 17.7, "mean_absolute_difference_in_changes_between_members_as_percent_of_their_mean_size": 74.2}, "LDA against r²SCAN+rVV10": {"on_each_member's_sign": {"agree": 2, "disagree": 0}, "on_each_pair's_order": {"agree": 1, "disagree": 0}, "mean_difference": -3.95, "mean_absolute_difference_as_percent_of_the_mean_size": 20.8, "mean_absolute_difference_in_changes_between_members_as_percent_of_their_mean_size": 112.5}}}, {"quantity": "the permittivity between fields of ±1 MV/cm along the most polarisable axis", "methods_and_checks": ["DFT in VASP at 0 K, in small ordered cells, from structures that the learned potential PET-MAD proposed. Each functional has its own relaxations. For such cells it has no check against measurements. A doped cell is one arrangement in one shape of cell, either of which can decide the sign of a change."], "members": [{"member": "Ca", "note": "As the cell repeats, its added Ba atoms form an endless network of sites under 4 Å apart. Its own record lists a doubt.", "r²SCAN+rVV10": 46.2, "PBEsol": 61.2, "LDA": 32.0}, {"member": "Sr", "note": "As the cell repeats, its added Ba atoms form an endless network of sites under 4 Å apart. Its own record lists a doubt.", "r²SCAN+rVV10": 40.9, "PBEsol": 62.9, "LDA": 64.4}], "agreement": {"margin": 1.2, "all methods": {"on_each_member's_sign": {"agree": 2, "disagree": 0}, "on_each_pair's_order": {"agree": 0, "disagree": 1}}, "PBEsol against r²SCAN+rVV10": {"on_each_member's_sign": {"agree": 2, "disagree": 0}, "on_each_pair's_order": {"agree": 0, "disagree": 1}, "mean_difference": 18.5, "mean_absolute_difference_as_percent_of_the_mean_size": 42.5, "mean_absolute_difference_in_changes_between_members_as_percent_of_their_mean_size": 132.1}, "LDA against r²SCAN+rVV10": {"on_each_member's_sign": {"agree": 2, "disagree": 0}, "on_each_pair's_order": {"agree": 0, "disagree": 1}, "mean_difference": 4.65, "mean_absolute_difference_as_percent_of_the_mean_size": 43.3, "mean_absolute_difference_in_changes_between_members_as_percent_of_their_mean_size": 711.3}}}, {"quantity": "the gap, in eV", "methods_and_checks": ["DFT in VASP at 0 K, in small ordered cells, from structures that the learned potential PET-MAD proposed. Each functional has its own relaxations, but for the hybrids and any G₀W₀, which are on the r²SCAN+rVV10 structures. Of the checks against measurements that bear on such cells, HSE06 passed 1 and missed none, as the members' records say. A doped cell is one arrangement in one shape of cell, either of which can decide the sign of a change."], "members": [{"member": "Ca", "note": "As the cell repeats, its added Ba atoms form an endless network of sites under 4 Å apart. Its own record lists a doubt.", "r²SCAN+rVV10": 2.86, "PBEsol": 2.44, "LDA": 2.34, "HSE06": 3.91, "dielectric-dependent hybrid": 4.53}, {"member": "Sr", "note": "As the cell repeats, its added Ba atoms form an endless network of sites under 4 Å apart. Its own record lists a doubt.", "r²SCAN+rVV10": 2.61, "PBEsol": 2.14, "LDA": 1.99, "HSE06": 3.67, "dielectric-dependent hybrid": 4.34}], "agreement": {"margin": 0.02, "all methods": {"on_each_member's_sign": {"agree": 2, "disagree": 0}, "on_each_pair's_order": {"agree": 1, "disagree": 0}}, "PBEsol against r²SCAN+rVV10": {"on_each_member's_sign": {"agree": 2, "disagree": 0}, "on_each_pair's_order": {"agree": 1, "disagree": 0}, "mean_difference": -0.445, "mean_absolute_difference_as_percent_of_the_mean_size": 16.3, "mean_absolute_difference_in_changes_between_members_as_percent_of_their_mean_size": 20.0}, "LDA against r²SCAN+rVV10": {"on_each_member's_sign": {"agree": 2, "disagree": 0}, "on_each_pair's_order": {"agree": 1, "disagree": 0}, "mean_difference": -0.57, "mean_absolute_difference_as_percent_of_the_mean_size": 20.8, "mean_absolute_difference_in_changes_between_members_as_percent_of_their_mean_size": 40.0}, "HSE06 against r²SCAN+rVV10": {"on_each_member's_sign": {"agree": 2, "disagree": 0}, "on_each_pair's_order": {"agree": 1, "disagree": 0}, "mean_difference": 1.06, "mean_absolute_difference_as_percent_of_the_mean_size": 38.6, "mean_absolute_difference_in_changes_between_members_as_percent_of_their_mean_size": 4.0}, "dielectric-dependent hybrid against r²SCAN+rVV10": {"on_each_member's_sign": {"agree": 2, "disagree": 0}, "on_each_pair's_order": {"agree": 1, "disagree": 0}, "mean_difference": 1.7, "mean_absolute_difference_as_percent_of_the_mean_size": 62.2, "mean_absolute_difference_in_changes_between_members_as_percent_of_their_mean_size": 24.0}}}]}